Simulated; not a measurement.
{"formula": "Ba2Pt4Zn3Sn", "space_group": "P-4m2", "property": "optical response and colour of a metal", "method": {"name": "r²SCAN", "program": "dft", "known_error": "In our tests on 21 metals, its reflectance near 633 nm missed the measured one by 4 percentage points in the median, but by 19 to 28 in copper, TiN and AuAl₂, and in an earlier test by 38 in VN."}, "notes": ["The spectrum is that of independent particles, without local fields or spin–orbit coupling. The free electrons' damping isn't calculated, but taken as 0.1 eV. The transitions between bands are smeared by 0.1 eV, and their lifetimes, which would smooth peaks and dips, are left out.", "A reflectance is a flat surface's at normal incidence, and the colour is that of its mirror reflection in daylight. They and ε are means over polarisations. The film is free-standing and has that mean ε, and the sunlight is AM1.5G. The sphere is far smaller than the wavelength, and a value for a range is a mean over photon energy.", "The lowest plasmon is taken as the first energy at which ε₁ rises through zero with an ε₂ under 2, or under 5 if that zero is sharp. The strongest peak of energy loss can lie far higher. Over 8 eV ε₁ often grazes zero, so the plasmon can be many eV wide, and another zero could have counted. Its energy hasn't been tested against measurement."], "values": {"unscreened_plasma_energy_of_free_electrons_eV": 4.35, "least_unscreened_plasma_energy_over_polarisations_eV": 2.41, "polarisation_of_plasmon_and_onset": "across c", "lowest_plasmon_eV": 11.59, "interband_onset_eV": null, "reflectance_percent": {"450 nm": 44, "550 nm": 60, "633 nm": 63, "650 nm": 63}, "permittivity_at_633_nm": {"ε1": -8.8, "ε2": 16}, "interband_ε2": {"0.5 eV": 51, "0.75 eV": 26, "1 eV": 25, "1.25 eV": 28, "1.5 eV": 28, "2 eV": 15, "3 eV": 9.7, "5 eV": 5.1}, "plasmonic_quality_−ε1/ε2_at_633_nm": 0.56, "colour_CIELAB": {"L*": 81, "a*": 0, "b*": 14, "C*": 14}, "sunlight_absorbed_by_an_opaque_piece_percent": 38, "daylight_through_a_10_nm_film_percent": 35, "width_of_hyperbolic_range_eV": 0.0, "absorption_of_a_small_sphere_in_water_um2_per_um3": {"400 to 700 nm": 24, "700 to 1350 nm": 5.2}, "mean_interband_ε2_from_800_to_2500_nm": 29}, "structure": {"cell": {"a": 4.489, "c": 10.684}, "sites": [["Ba", "2g", 0, 0.5, 0.2353], ["Pt", "1a", 0, 0, 0], ["Pt", "1b", 0.5, 0.5, 0], ["Pt", "2g", 0, 0.5, 0.6335], ["Zn", "1c", 0.5, 0.5, 0.5], ["Zn", "2g", 0, 0.5, 0.8789], ["Sn", "1d", 0, 0, 0.5]], "relaxed_in": "r²SCAN", "starting_structure": "a calculated one from the Alexandria database"}, "ground_state": {"method": "r²SCAN", "program": "dft", "energy_above_hull_meV_per_atom": 75, "magnetic_order": "none"}, "notes_on_the_results": {"notes": ["The free electrons' plasma energy is 4.35 eV (5.1 across c and 2.4 along c). The plasmon is given for light polarised across c, where the crystal conducts best. That polarisation's ε₁ first rises through zero at 5.89 eV, but with an ε₂ of 3.6 that is too damped to count as a plasmon. With such a loss a zero counts only if its width is under a fifth of its energy, and this one's width is more than that energy. The lowest zero that is sharp, or has little loss, is the plasmon at 11.59 eV.", "Up to 8 eV, the mean ε₂ of the transitions between bands has a local peak of 31 at 1.4 eV. For light polarised across c, the ε₂ of the transitions between bands is already over 1 at 0.3 eV, the lowest energy that is looked at, so no onset is given. A clear window, in which it stays under 1 just above the plasmon, is looked for only where the plasmon lies under 5 eV.", "At 633 nm, depending on the polarisation, it reflects 61% across c and 67% along c, a contrast of 6 points.", "The absorption of a small sphere of it in water has no strong, clear peak between 0.5 and 5 eV, but rises to 84 μm² per μm³ by 5 eV. The sphere's plasmon needs ε₁ near −3.5 and a small ε₂.", "From 3.31 eV to 4.53 eV, ε₁ is negative for one polarisation and positive for another, and that is the widest of several such stretches. But to count as hyperbolic it has to be larger in size than ε₂ in both, and no such range is 0.05 eV wide. Within that stretch it comes nearest at 3.81 eV, where ε is −2.0 + 5.9i across c and 2.0 + 5.7i along c."]}, "run_times": {"this_property": ["r²SCAN single point with independent-particle optics (10 atoms, 294 k-points, 147-point k-mesh for the optics, 166 bands, k·p interpolation between the k-points): 2.1 min on 4 vCPUs (Intel Xeon)."]}}